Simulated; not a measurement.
{"formula": "BaLaCuO4", "space_group": "I4mm", "property": "infrared spectrum", "method": {"name": "r²SCAN, from the harmonic vibrations at Γ and the Born charges, with those charges from Berry phases, and with the electronic permittivity in HSE06", "program": "dft", "known_error": "In our tests of r²SCAN on 200 measured infrared and Raman lines of 41 crystals, half of the frequencies were within 1.6% and nine in ten within 7%, soft ones worst, but no intensity was compared with a measurement; none of those tests was on a magnet."}, "notes": ["In our tests HSE06's electronic permittivity was 5% below the measured one in MnO, and 7 to 25% below PBEsol+U's in four oxides.", "By symmetry, the optical modes are B1, seen in Raman spectra alone; and 5A1 + 6E, seen in both Raman and infrared spectra.", "Only a few kinds of bond are examined in naming a mode's motion, so it may also stretch others.", "The magnetic order has less symmetry than the atoms, and the modes are averaged over its domains, so any splitting that it causes is left out.", "The lines are at their harmonic, transverse frequencies. Stability away from Γ wasn't calculated. Intensities are areas, averaged over directions and for a mole of the formula as it's written. A relative one has the largest as 100, and is null where symmetry forbids the line. Brackets give the direction of the field that is absorbed. Only the main shares of the kinetic energy are given.", "The remaining notes are on the crystal's structure and ground state.", "r²SCAN can choose the wrong magnetic order, or give one to a crystal that really has none."], "caution": "Some of these results are doubtful; see the notes after them.", "values": {"infrared_active_lines": 11, "strongest_line_cm-1": 234, "its_intensity_km_per_mol": 1757, "total_intensity_km_per_mol": 6111, "highest_polar_longitudinal_frequency_cm-1": 618, "lines": [{"frequency_cm-1": 100, "symmetry": "E (⊥ c)", "relative_intensity": 4, "raman_active": true, "kinetic_energy": "La 55%, Ba 43%"}, {"frequency_cm-1": 143, "symmetry": "E (⊥ c)", "relative_intensity": 46, "raman_active": true, "kinetic_energy": "O 42%, Cu 29%, Ba 22%"}, {"frequency_cm-1": 169, "symmetry": "A1 (∥ c)", "relative_intensity": 2, "raman_active": true, "kinetic_energy": "Cu 53%, Ba 36%"}, {"frequency_cm-1": 204, "symmetry": "A1 (∥ c)", "relative_intensity": 0, "raman_active": true, "kinetic_energy": "La 57%, Ba 23%, Cu 19%"}, {"frequency_cm-1": 234, "symmetry": "A1 (∥ c)", "relative_intensity": 100, "raman_active": true, "kinetic_energy": "O 86%", "motion": "stretches Cu–O"}, {"frequency_cm-1": 248, "symmetry": "E (⊥ c)", "relative_intensity": 2, "raman_active": true, "kinetic_energy": "O 77%, Cu 19%"}, {"frequency_cm-1": 259, "symmetry": "E (⊥ c)", "relative_intensity": 25, "raman_active": true, "kinetic_energy": "O 90%"}, {"frequency_cm-1": 315, "symmetry": "B1", "relative_intensity": null, "raman_active": true, "kinetic_energy": "O 100%"}, {"frequency_cm-1": 362, "symmetry": "E (⊥ c)", "relative_intensity": 69, "raman_active": true, "kinetic_energy": "O 83%, Cu 17%"}, {"frequency_cm-1": 411, "symmetry": "A1 (∥ c)", "relative_intensity": 5, "raman_active": true, "kinetic_energy": "O 87%"}, {"frequency_cm-1": 468, "symmetry": "A1 (∥ c)", "relative_intensity": 9, "raman_active": true, "kinetic_energy": "O 100%", "motion": "stretches Cu–O"}, {"frequency_cm-1": 552, "symmetry": "E (⊥ c)", "relative_intensity": 85, "raman_active": true, "kinetic_energy": "O 90%", "motion": "stretches Cu–O"}]}, "structure": {"cell": {"a": 3.907, "c": 12.874}, "sites": [["Ba", "2a", 0, 0, 0], ["La", "2a", 0, 0, 0.28], ["Cu", "2a", 0, 0, 0.6445], ["O", "2a", 0, 0, 0.4661], ["O", "2a", 0, 0, 0.8003], ["O", "4b", 0, 0.5, 0.1536]], "relaxed_in": "r²SCAN", "starting_structure": "a calculated one from the Alexandria database"}, "ground_state": {"method": "r²SCAN", "program": "dft", "energy_above_hull_meV_per_atom": 21, "magnetic_order": "antiferromagnetic"}, "notes_on_the_results": {"notes": ["The second strongest line, at 552 cm⁻¹, is 85% as strong as the strongest, so a small error could make them change places.", "The Born charges, as means over directions and each element's atoms, are 2.75 for Ba, 4.16 for La, 3.02 for Cu and −2.48 for O. A line's dipole needn't follow from the mean Born charges, since their principal values run from 2.09 to 3.48 for Cu and from −4.29 to −1.44 for O.", "The remaining notes are on the crystal's structure and ground state.", "Without a U, the gap in r²SCAN of a compound with moments on an open d shell can be several times too narrow."]}, "run_times": {"this_property": ["r²SCAN finite-difference Γ-point phonons with their ground state (14 atoms, 200 k-points, spin-polarised): 6.4 min on 16 vCPUs (Intel Xeon).", "r²SCAN single point with Berry-phase polarisation, 19 runs (14 atoms, 7×7×7 k-mesh, spin-polarised): 14 to 90 s each on 16 vCPUs (Intel Xeon), summing to 13 min.", "HSE06 single point (14 atoms, 48 k-points, spin-polarised): 54 s on 16 vCPUs (Intel Xeon).", "HSE06 DFPT permittivity and Born charges with their ground state (14 atoms, 48 k-points, further k-points of its own for the field's response, spin-polarised): 6.0 min on 32 vCPUs (Intel Xeon).", "Together these used 8.6 vCPU-hours."]}}